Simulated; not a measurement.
{"molecule": "PtCl", "what": "The cross section and rate for the ionisation of platinum monochloride by electrons, with its polarisability, in the gas", "formula": "ClPt", "about": "Each species is calculated as one molecule in vacuum, in its lowest form found. Molecules are chosen to fill series, and some have never been made.", "series": ["The ions of MCl, in the gas", "The ions of PtX, in the gas", "The ions of PtClₙ, in the gas", "The ions of PtCl(CO)ₙ, in the gas"], "method": {"structure": "The lowest form found of the neutral, a doublet, from starts that the learned potential OrbMol-v2 proposed. It was relaxed in ωB97X-D3(BJ), in PySCF.", "cross_section": "The binary-encounter-Bethe (BEB) model of Kim and Rudd (Phys. Rev. A 50, 3954), a formula with no fitted constant, on the binding and kinetic energies of Hartree–Fock orbitals from PySCF 2.15.1. Those are in def2-TZVP. The level with the largest share (94%) of the orbital that ωB97X-D3(BJ)'s ion lacks is moved to ωB97M-V's vertical ionisation energy, as is any that lies above that, and the others keep Hartree–Fock's energies, which are often too deep. The rates depend strongly on those levels, so they're rougher than the peak. It's the total over all the ions that a collision gives, but leaves out excitation followed by autoionisation. Orbitals of like energies are listed together. Atoms beyond Ne have that basis uncontracted, and SBKJC core potentials, after Huo and Kim (Chem. Phys. Lett. 319, 576). Ionisation from those cores is left out.", "on_G₀W₀'s_levels": "The same sum, on ωB97X-D3(BJ)'s orbitals in that basis, with their binding energies from PySCF's G₀W₀ (density-fitted, by analytic continuation), and with no level moved. Each estimates a band of the photoelectron spectrum, without spin–orbit coupling, though beyond about 20 eV a real band often breaks up into satellites. Levels that DFT puts deeper than 40 eV only keep DFT's energies, and are marked so. A level's make-up is Löwdin's, in the free atoms' orbitals. Each spin has levels of its own, which only roughly stand for the ion's multiplets.", "dipole_and_polarisability": "ωB97M-V without its VV10 term, in PySCF, with all electrons in x2c-TZVPPall and diffuse functions. The polarisability is the electronic part alone, from the dipole in small static fields."}, "checks_against_measurements": ["On 1 measured peak cross section of a transition metal's compound, BEB on Hartree–Fock's levels is off by 0.30 Å² (2.0%), but that is too few to judge. BEB on G₀W₀'s levels is off by 9.7%.", "The rates, and the cross sections away from the peak, aren't checked.", "On 23 measured first photoelectron bands of transition metals' compounds (mostly closed shells), G₀W₀ is off by a mean of 0.25 eV (2.6%) and at most 0.7 eV, which passes the limit of 5% that was set beforehand. Their deeper levels aren't checked.", "On 16 measured polarisabilities (of hydrides, halides, three metallocenes and OsO4), ωB97M-V is off by a mean of 0.31 Å³ (3.6%), which passes the limit of 6% that was set beforehand, as do its trends. It had no case like this one, so this counts as unchecked."], "vertical_ionisation_energy_eV": {"ωB97M-V": 9.67, "PBE0-D3(BJ)": 9.58, "r²SCAN-D4": 9.45, "B2GP-PLYP-D3(BJ)": 9.65, "CCSD(T)": 9.65}, "Hartree–Fock_orbitals_[binding_eV,kinetic_eV,electrons]": [[10.3, 39.8, 3, "moved to the ionisation energy"], [10.4, 38.0, 1], [10.6, 36.0, 1], [11.1, 62.6, 2], [12.1, 62.4, 2], [13.2, 26.8, 1], [13.4, 46.3, 3], [13.6, 48.3, 1], [14.7, 45.0, 1], [27.9, 15.4, 2], [69.9, 63.8, 3], [71.0, 63.3, 2], [72.4, 63.8, 1], [120.5, 48.7, 2]], "BEB_cross_section_Å²": {"10 eV": 0.0603, "12 eV": 0.67, "15 eV": 2.12, "20 eV": 4.5, "30 eV": 7.36, "50 eV": 9.53, "70 eV": 9.9, "100 eV": 9.58, "200 eV": 7.63, "500 eV": 4.51, "1000 eV": 2.74}, "its_peak": {"eV": 70, "Å²": 9.9}, "BEB_rate_coefficient_for_Maxwellian_electrons_m³_per_s": {"kT = 2 eV": {"value": 3.5e-16, "with_the_methods'_highest_and_lowest_ionisation_energies": [3.5e-16, 3.8e-16]}, "kT = 3 eV": {"value": 2.7e-15, "with_the_methods'_highest_and_lowest_ionisation_energies": [2.7e-15, 2.8e-15]}, "kT = 5 eV": {"value": 1.6e-14, "with_the_methods'_highest_and_lowest_ionisation_energies": [1.6e-14, 1.7e-14]}, "kT = 10 eV": {"value": 7.7e-14, "with_the_methods'_highest_and_lowest_ionisation_energies": [7.7e-14, 7.8e-14]}}, "on_G₀W₀'s_levels": {"G₀W₀_levels_[binding_eV,kinetic_eV,electrons,make-up]": [[9.6, 45.8, 4, "52% Cl 3p, 47% Pt 5d"], [9.7, 61.5, 2, "100% Pt 5d"], [10.1, 40.1, 1, "45% Pt 5d, 30% Pt 6s"], [10.5, 61.5, 2, "100% Pt 5d"], [12.2, 39.4, 4, "52% Pt 5d, 47% Cl 3p"], [13.0, 29.8, 1, "71% Cl 3p"], [13.5, 38.2, 1, "55% Cl 3p, 39% Pt 5d"], [24.0, 15.7, 2, "92% Cl 3s"], [62.8, 64.3, 5, "100% Pt 5p", "DFT's"], [64.1, 64.3, 1, "99% Pt 5p", "DFT's"], [108.8, 50.1, 2, "100% Pt 5s", "DFT's"]], "BEB_cross_section_Å²": {"10 eV": 0.11, "12 eV": 0.999, "15 eV": 2.85, "20 eV": 5.47, "30 eV": 8.61, "50 eV": 10.9, "70 eV": 11.2, "100 eV": 10.8, "200 eV": 8.51, "500 eV": 5.0, "1000 eV": 3.03}, "its_peak": {"eV": 69, "Å²": 11.2}, "BEB_rate_coefficient_for_Maxwellian_electrons_m³_per_s": {"kT = 2 eV": 4.9e-16, "kT = 3 eV": 3.6e-15, "kT = 5 eV": 2e-14, "kT = 10 eV": 9.2e-14}, "agreement": "Its first level, at 9.53 eV, is 2% below ωB97M-V's vertical ionisation energy without its spin–orbit shift. Its peak is 13% above that on Hartree–Fock's levels, and its rate at kT = 3 eV is 33% above theirs."}, "in_ωB97M-V": {"dipole_moment_D": 3.92, "mean_polarisability_Å³": 7.82}, "atoms_in_ωB97X-D3(BJ)_Å": "Pt 0.000 0.000 0.000; Cl -1.718 0.672 1.221", "run_times": ["ωB97X-D3(BJ) relaxations of a neutral species, with its vibrations, and its single points in four functionals and with spin–orbit coupling, and its ions at that structure, its Hartree–Fock orbitals and its dipole in small fields, in PySCF (2 atoms): 448 s on 4 vCPUs (AMD EPYC).", "ωB97X-D3(BJ) single points of a neutral and its cation, with the neutral's Hartree–Fock orbitals and G0W0 levels, in PySCF (2 atoms): 21 s on 4 vCPUs (AMD EPYC)."]}